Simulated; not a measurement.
{"formula": "CuZn3InS5", "space_group": "P1", "property": "point defect", "of": {"defect": "Mg on Cu's site", "site": ["Cu", "1a", 0.4993, 0.8712, 0.3973]}, "method": {"name": "HSE06 supercell at one k-point, with the atoms held where r²SCAN left them after a search in PBEsol, and corrected for its size", "program": "VASP 6.6.1, with our DFT code for the band gap and the permittivities, and pydefect 0.10.1 for the correction"}, "notes": ["Charges from +1 to −1 were calculated, in a supercell of 80 atoms whose images lie 12.0 Å apart. There, at one mean-value k-point, away from Γ, VASP relaxed twelve defect structures with PBEsol, and then, with r²SCAN, the best at each charge that the defect held. A relaxation stops, often at its first step in the second functional, once it is predicted to gain under 4 meV more in the first or 8 meV in the second, and that gain is counted. One that runs out of steps may have up to 50 meV left. The size correction (after Kumagai and Oba) uses a static permittivity of 8.9 to 9.6 by axis. Of two sites it is on the one that is lowest at a charge of +1, by 0.12 eV in PBEsol. Its other charges were started only there, and on another site its levels may differ.", "Only the nearest neighbours are listed, so longer bonds may be left out.", "A shallow level's depth isn't the hybrid's own, since the model takes its mass and permittivity from the study in r²SCAN.", "The remaining notes are on the crystal's structure and ground state.", "r²SCAN puts Cu's and Ag's filled d levels too high, so such a compound's gap is typically 0.6 to 1.1 eV too narrow, and can close."], "structure": {"cell": {"a": 6.321, "b": 6.658, "c": 10.172, "alpha": 109.11, "beta": 90.02, "gamma": 89.97}, "sites": [["Cu", "1a", 0, 0, 0], ["Cu", "1a", 0.4993, 0.8712, 0.3973], ["Zn", "1a", 0.0033, 0.2028, 0.4015], ["Zn", "1a", 0.4972, 0.265, 0.2067], ["Zn", "1a", 0.496, 0.4629, 0.5892], ["Zn", "1a", 0.4987, 0.6697, 0.0017], ["Zn", "1a", 0.9903, 0.4022, 0.7944], ["Zn", "1a", 0.9972, 0.7995, 0.598], ["In", "1a", 0.499, 0.0616, 0.7994], ["In", "1a", 0.9978, 0.5984, 0.1997], ["S", "1a", 0.3627, 0.9988, 0.0099], ["S", "1a", 0.3657, 0.4143, 0.7971], ["S", "1a", 0.3674, 0.7907, 0.5868], ["S", "1a", 0.3694, 0.1957, 0.3999], ["S", "1a", 0.3907, 0.6001, 0.2006], ["S", "1a", 0.8624, 0.88, 0.4077], ["S", "1a", 0.8675, 0.2478, 0.1984], ["S", "1a", 0.8677, 0.6714, 0.9895], ["S", "1a", 0.8672, 0.4698, 0.5974], ["S", "1a", 0.8913, 0.0678, 0.8014]], "relaxed_in": "r²SCAN", "starting_structure": "a calculated one from the Materials Project"}, "values": {"host_band_gap_eV": 2.18, "stable_charges": [1, 0], "further_charges_may_be_stable": true, "transition_levels": [{"charges": "+1/0", "above_valence_band_eV": 2.14, "below_conduction_band_eV": 0.03, "kind": "shallow donor"}]}, "ground_state": {"method": "r²SCAN", "program": "our DFT code", "energy_above_hull_meV_per_atom": 11, "magnetic_order": "none"}, "notes_on_the_results": {"notes": ["VASP then ran HSE06 on four of the defect's structures and on the perfect cell, with the atoms held. Those are the states that were stable in r²SCAN or might become so, and the hybrid hasn't tested any other charge. The valence-band top is the perfect cell's highest level, moved by r²SCAN's step from its k-point to the true top, and the gap of 2.2 eV is HSE06's by our DFT code.", "As the Fermi level rises through the gap, the defect's charge goes from +1 to 0. (+1/0) is shallow: no deeper state of its electron was found, and a hydrogen-like model with a calculated band mass of 0.2 free-electron masses binds it by roughly 0.032 eV. No negative state was found to be stable in the gap (but no starting structure put a second electron into the first one's distortion).", "Counting from the valence-band top, the study from r²SCAN's energies, in the same gap, has (+1/0) at 2.12 eV. That study's energy at a charge of 0 isn't plain r²SCAN's, whose self-interaction tends to spread a carrier. The trapped electron's energy is taken from its orbital, as calculated in the same structure without that carrier. Not all of that study's levels are settled.", "At a charge of +1, it has 4 S at 2.39 to 2.42 Å, where Cu had 4 S at 2.31 Å."], "on_the_method": {"known_error": "Twenty donors' levels were 0.13 eV from measured ones on average, but the eight deeper than 0.1 eV were 0.3 off and the worst 1.2."}}, "run_times": {"this_property": ["Our DFT code, r²SCAN single point (20 atoms, 24 k-points): 15 s on 4 vCPUs (AMD EPYC 9R45).", "Our DFT code, HSE06 single point (20 atoms, 36 k-points): 3.3 min on 32 vCPUs (AMD EPYC).", "Our DFT code, r²SCAN single point with band energies (20 atoms, 75 k-points, bands at 4 k-points): 21 s on 16 vCPUs (AMD EPYC).", "Our DFT code, r²SCAN DFPT Γ-point phonons, permittivity and Born charges with their ground state (20 atoms, 60 k-points, further k-points of its own for the field's response): 7.4 min on 16 vCPUs (AMD EPYC).", "pydefect, finite-size charge corrections, 20 runs: 2 to 3 s each on 4 vCPUs, summing to 44 s.", "Its runs, timed or not, include those on the perfect crystal, and the semilocal search for the defect's structures."]}}